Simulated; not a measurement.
{"series": "Knocking the modifier's own atom off bare Cu(110), along the normal (6 in the cell, or 8.4 per nm²)", "what_changes": "the modifier, and with it the site", "about": "These values are gathered from the members' own records, and the series may have further members that aren't given here. A pair of members is compared in the methods that have both. The methods disagree on it if two put it in opposite orders, each by more than any stated margin, and it's otherwise too close to tell if one is within that margin. Signs are counted likewise. A percentage is null where the mean size is within the margin. Agreement between methods doesn't show that they're right.", "quantities": [{"quantity": "the least kick that takes it off, in eV", "methods_and_checks": ["Molecular dynamics in r²SCAN in VASP, on few k-points, with each threshold found to within 3%. Where surfaces are compared, each has one site, chosen for its few bonds to the host, and beside a foreign atom if any is. It needn't be the easiest site. A group's atoms all get the same velocity, and the threshold for a recoil of just one of them could be quite different. A sample was searched again in other functionals. Three thresholds in r²SCAN were checked against electron-beam damage. A threshold's largest part is the energy to free an atom, which was checked by 24 elements' cohesive energies, without zero-point or spin–orbit terms. In r²SCAN those are a mean of 0.36 eV (6%) off, and the differences between elements 0.51 eV (25%), of which 94% have the right sign. The three thresholds meet the marks that were set beforehand, but those differences miss theirs, of 20%, so a comparison between elemental solids is rough."], "members": [{"member": "added Br: Br from atom 66, with 2 bonds to Cu", "note": "Its own record lists doubts.", "r²SCAN": 3.28}, {"member": "added Cl: Cl from atom 66, with 2 bonds to Cu", "r²SCAN": 3.86}, {"member": "added N: N from atom 67, with 4 bonds to Cu", "r²SCAN": 5.98}, {"member": "added S: S from atom 44, with 4 bonds to Cu", "r²SCAN": 6.13}]}, {"quantity": "the frozen removal energy, in eV", "methods_and_checks": ["In VASP, on few k-points. The energy to take the kicked atoms far away with every atom frozen, theirs and the slab's, as single points on the r²SCAN structure. The slab and the free atoms are each neutral, and each the lowest that a few starting spins led to. The other methods start from r²SCAN's electronic states, and only rVV10 has long-range dispersion. Nothing relaxes, so it's more than a desorption energy. It can't be measured."], "members": [{"member": "added Br: Br from atom 66, with 2 bonds to Cu", "note": "Its own record lists doubts.", "r²SCAN": 2.96, "r²SCAN+rVV10": 3.22, "PBEsol": 3.18, "RPBE": 2.17}, {"member": "added Cl: Cl from atom 66, with 2 bonds to Cu", "r²SCAN": 3.5, "r²SCAN+rVV10": 3.7, "PBEsol": 3.72, "RPBE": 2.86}, {"member": "added N: N from atom 67, with 4 bonds to Cu", "r²SCAN": 5.47, "r²SCAN+rVV10": 5.58, "PBEsol": 6.25, "RPBE": 4.9}, {"member": "added S: S from atom 44, with 4 bonds to Cu", "r²SCAN": 4.87, "r²SCAN+rVV10": 5.06, "PBEsol": 5.33, "RPBE": 4.09}], "agreement": {"margin": 0.1, "all methods": {"on_each_member's_sign": {"agree": 4, "disagree": 0}, "on_each_pair's_order": {"agree": 6, "disagree": 0}}, "r²SCAN+rVV10 against r²SCAN": {"on_each_member's_sign": {"agree": 4, "disagree": 0}, "on_each_pair's_order": {"agree": 6, "disagree": 0}, "mean_difference": 0.19, "mean_absolute_difference_as_percent_of_the_mean_size": 4.5, "mean_absolute_difference_in_changes_between_members_as_percent_of_their_mean_size": 5.2}, "PBEsol against r²SCAN": {"on_each_member's_sign": {"agree": 4, "disagree": 0}, "on_each_pair's_order": {"agree": 6, "disagree": 0}, "mean_difference": 0.42, "mean_absolute_difference_as_percent_of_the_mean_size": 10.0, "mean_absolute_difference_in_changes_between_members_as_percent_of_their_mean_size": 21.6}, "RPBE against r²SCAN": {"on_each_member's_sign": {"agree": 4, "disagree": 0}, "on_each_pair's_order": {"agree": 6, "disagree": 0}, "mean_difference": -0.695, "mean_absolute_difference_as_percent_of_the_mean_size": 16.5, "mean_absolute_difference_in_changes_between_members_as_percent_of_their_mean_size": 9.0}}}]}